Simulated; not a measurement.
{"fragment": "Co(acac)", "formula": "CoC5H7O2", "abbreviations": {"acac": "acetylacetonate, C5H7O2"}, "face": "CoSi₂(111)", "about": "Part of a network of reactions for the thermal atomic layer deposition of CoSi2 on itself. The slab was cut from the crystal at rev-vdW-DF2's lattice (a = 5.349 Å), and is 10.7 Å thick, with its lowest 50% of atoms held and Si outermost. In rev-vdW-DF2 it had the lowest surface energy of 18 endings of 9 low-index faces that aren't polar, each in its smallest cell, at chemical potentials midway between those of the film's equilibria with its two neighbouring solids. In rev-vdW-DF2's tests of this slab with Cl, CO and an adatom, a finer k-mesh than the energies' moved an energy of adsorption by up to 0.02 eV (1.6%), a wider cell (where the site was the same) by 0.01 eV (1.2%), and more held layers by 0.09 eV (7.5%), where the percentages are of those energies' mean size.", "method": "Plane-wave PAW DFT. rev-vdW-DF2 made the structures and vibrations, from starts that learned potentials proposed, and r²SCAN+rVV10, optB88-vdW and RPBE are single points on those structures. optB88-vdW is close kin to rev-vdW-DF2, so their agreement shows little, and RPBE has no dispersion, so it binds large fragments too weakly. A star marks what is adsorbed. Each fragment is alone in its cell on a clean face, where a film that grows is crowded and rough. Energies are electronic, with no zero-point energy unless they say so. The slab is Co36Si72, with its lowest 54 atoms held, in a cell of 1.12 nm² by 30 Å, with a dipole correction. Its k-mesh is 2×2 shifted for structures and 3×3 shifted for energies, which are extrapolated from a Gaussian smearing of 0.2 eV. Each energy had a search for lower electronic states. rev-vdW-DF2's also tested for a magnet, and the other methods have spin only where it found one. Free molecules and solids were relaxed in rev-vdW-DF2 too, in cells and meshes of their own, and each method has one cutoff for them and the slab. Atoms count as bonded within 1.22 times the sum of their covalent radii plus 0.1 Å, and hollows of different stacking aren't told apart. Wavenumbers are with the slab held still, so by the reduced mass the stretch of a bond to one of its atoms is too low, by up to about half where that atom is much the lighter.", "search": "The learned potential PET-MAD relaxed 112 starts, which were made by docking it at random sites. It then tried 96 changes to the lowest. Another learned potential relaxed 144 more starts. DFT relaxed 5 of the proposed structures.", "known_errors": ["Against 9 binding energies of H, O and small molecules on Ru, Rh and Ir, derived from measurements, the mean absolute error was 0.33 eV (29% of the mean size) in rev-vdW-DF2, 0.49 (43%) in r²SCAN+rVV10, 0.33 (29%) in optB88-vdW and 0.29 (25%) in RPBE. In rev-vdW-DF2, all of them were too strong. RPBE's error is mostly that of NH₃ and two alkanes, which it binds too weakly or not at all. In rev-vdW-DF2, 7 differences between them of over 0.2 eV (0.61 on average) were 25% off, and 100% had the right sign. So rev-vdW-DF2 missed our pass mark (0.2 eV and 25%, with differences under 50% off and 85% right in sign). Trends between faces are barely tested. No measured case had a halogen, a precursor or a large ligand, or was on Mo or a compound.", "In all 26 whole reactions that were checked against tabulated enthalpies (of metal halides, carbonyls and RuO₄), all four methods put the way from the gaseous precursor to the film too far uphill, by a mean 1.6 to 1.9 eV a molecule (47% to 57% of the mean size). Their spread doesn't show this error, and how it's shared among the steps is unknown.", "A random 75 early fragments were searched again, about three times as hard and from another seed. In rev-vdW-DF2 that found a state over 0.1 eV lower (3% of a mean formation energy) in 6 of them, by at most 0.8 eV. The larger ones among them had had about 50 to 65 starts on PET-MAD, where later ones have 112."], "first_starts_that_became_something_else_on_PET-MAD": {"Co* + acac*": 1}, "formation_energy_eV": {"reaction": "Co(solid) + 5 CH4(g) + 2 H2O(g) → Co(acac)* + 8.5 H2(g)", "rev-vdW-DF2": 4.15, "r²SCAN+rVV10": 4.84, "optB88-vdW": 4.05, "RPBE": 6.06, "range": "2.01 eV, 42% of their mean size (0.79 eV without RPBE)", "signs": "agree"}, "in_rev-vdW-DF2": {"bonded": "Co to 3 Co and 4 Si; C to 1 Si; O to 1 Si", "bonds_to_the_slab_Å": {"Co1–Si(s)": [2.35, 2.36, 2.48, 2.55], "Co1–Co(s)": [2.64, 2.67, 2.72], "C10–Si(s)": [2.42], "O15–Si(s)": [1.71]}, "own_bonds_Å": {"Co1–C6": 2.11, "C2–C6": 1.5, "Co1–O7": 2.06, "C6–O7": 1.29, "Co1–C8": 2.04, "C6–C8": 1.44, "Co1–C10": 2.12, "C8–C10": 1.43, "C10–C11": 1.5, "C10–O15": 1.4}, "bader_charge_e": -0.86, "bader_charges_e": {"Co1": 0.2, "C2": 0.01, "C6": 0.7, "O7": -1.05, "C8": -0.12, "C10": 0.41, "C11": 0.04, "O15": -1.31}, "work_function_eV": {"clean": 5.15, "with_it": 4.5}, "d_band_centre_of_the_bonded_atoms_when_clean_eV": -1.26, "largest_move_of_a_slab_atom_Å": 0.25, "poses_and_their_eV_above_it_on_the_structures_mesh": [["Co to 3 Co and 4 Si; C to 1 Si; O to 1 Si", 0.0], ["Co to 3 Co and 4 Si; O to 1 Si", 0.01], ["Co to 3 Co and 4 Si; O to 1 Si", 0.12]], "structure_Å": "Co1 0.00 0.00 0.96; C2 -2.29 0.74 3.30; H3 -3.11 0.23 2.79; H4 -2.38 1.83 3.18; H5 -2.37 0.51 4.38; C6 -0.96 0.22 2.83; O7 -0.81 -1.03 2.54; C8 0.20 1.06 2.68; H9 0.10 2.15 2.68; C10 1.47 0.45 2.42; C11 2.04 -0.70 3.19; H12 2.77 -1.24 2.58; H13 2.57 -0.27 4.06; H14 1.27 -1.39 3.54; O15 2.44 1.31 1.90; Si(s) 0.10 0.02 -1.52; Co(s) -1.76 -1.04 -0.71; Co(s) 1.97 -0.99 -0.65; Co(s) 0.17 2.14 -0.63; Si(s) 0.13 -2.17 0.03; Si(s) -1.82 1.14 0.01; Si(s) 2.14 1.19 0.22"}, "run_times": ["a search for a fragment's poses with the learned potential PET-MAD (123 atoms): 1,990 s on 16 vCPUs (AMD EPYC).", "relaxations with a learned potential, and not DFT (123 atoms): 31 s on one shared H100.", "rev-vdW-DF2 relaxation of a slab, 6 runs (108 to 123 atoms): 32 to 899 s each on 16 vCPUs (AMD EPYC).", "rev-vdW-DF2 single point on a slab, with a search for lower electronic states, 3 runs (108 to 123 atoms): 27 to 569 s each on 16 vCPUs (AMD EPYC).", "r²SCAN+rVV10 single point on a slab, with a search for lower electronic states, 2 runs (108 to 123 atoms): 159 to 302 s each on 16 vCPUs (AMD EPYC).", "optB88-vdW single point on a slab, with a search for lower electronic states, 2 runs (108 to 123 atoms): 43 to 99 s each on 16 vCPUs (AMD EPYC).", "RPBE single point on a slab, with a search for lower electronic states, 2 runs (108 to 123 atoms): 38 to 73 s each on 16 vCPUs (AMD EPYC).", "rev-vdW-DF2 single point on a slab, with a search for lower electronic states (123 atoms): 292 s on 32 vCPUs (AMD EPYC).", "rev-vdW-DF2 force constants of an adsorbate by finite differences in the DFT code, 3 runs (123 atoms): 772 to 1,522 s each on 16 vCPUs (AMD EPYC)."]}